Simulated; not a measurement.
{"formula": "Ba2Ag2Au3", "space_group": "Cmcm", "property": "optical response and colour of a metal", "method": {"name": "r²SCAN", "program": "dft", "known_error": "In our tests on 21 metals, its reflectance near 633 nm missed the measured one by 4 percentage points in the median, but by 19 to 28 in copper, TiN and AuAl₂, and in an earlier test by 38 in VN."}, "notes": ["The spectrum is that of independent particles, without local fields or spin–orbit coupling. The free electrons' damping isn't calculated, but taken as 0.1 eV. The transitions between bands are smeared by 0.1 eV, and their lifetimes, which would smooth peaks and dips, are left out.", "A reflectance is a flat surface's at normal incidence, and the colour is that of its mirror reflection in daylight. They and ε are means over polarisations. The film is free-standing and has that mean ε, and the sunlight is AM1.5G. The sphere is far smaller than the wavelength, and a value for a range is a mean over photon energy.", "r²SCAN puts the filled d bands of Ag and Au too high, so any transitions from them begin too low, in a true metal by some tenths of an eV.", "The lowest plasmon is taken as the first energy at which ε₁ rises through zero with an ε₂ under 2, or under 5 if that zero is sharp. The strongest peak of energy loss can lie far higher."], "structure": {"cell": {"a": 4.601, "b": 20.601, "c": 7.864}, "sites": [["Ba", "4c", 0, 0.0618, 0.25], ["Ba", "4c", 0, 0.8407, 0.25], ["Ag", "8f", 0, 0.309, 0.5615], ["Au", "4c", 0, 0.2244, 0.25], ["Au", "8f", 0, 0.4382, 0.0681]], "relaxed_in": "r²SCAN", "starting_structure": "a calculated one from the Alexandria database"}, "values": {"unscreened_plasma_energy_of_free_electrons_eV": 2.91, "least_unscreened_plasma_energy_over_polarisations_eV": 2.52, "polarisation_of_plasmon_and_onset": "along c", "lowest_plasmon_eV": 7.12, "interband_onset_eV": null, "reflectance_percent": {"450 nm": 43, "550 nm": 52, "633 nm": 56, "650 nm": 56}, "permittivity_at_633_nm": {"ε1": -4.8, "ε2": 14}, "interband_ε2": {"0.5 eV": 45, "0.75 eV": 34, "1 eV": 26, "1.25 eV": 29, "1.5 eV": 21, "2 eV": 13, "3 eV": 6.1, "5 eV": 5.6}, "plasmonic_quality_−ε1/ε2_at_633_nm": 0.35, "colour_CIELAB": {"L*": 78, "a*": -2, "b*": 9, "C*": 9}, "sunlight_absorbed_by_an_opaque_piece_percent": 44, "daylight_through_a_10_nm_film_percent": 37, "width_of_hyperbolic_range_eV": 0.0, "absorption_of_a_small_sphere_in_water_um2_per_um3": {"400 to 700 nm": 30, "700 to 1350 nm": 6.5}, "mean_interband_ε2_from_800_to_2500_nm": 30}, "ground_state": {"method": "r²SCAN", "program": "dft", "energy_above_hull_meV_per_atom": 30, "magnetic_order": "none"}, "notes_on_the_results": {"notes": ["The free electrons' plasma energy is 2.91 eV (2.9 along a, 2.5 along b and 3.3 along c). The plasmon is given for light polarised along c, where the crystal conducts best. That polarisation's ε₁ first rises through zero at 1.13 eV, but with an ε₂ of 18 that is too damped to count as a plasmon. The lowest zero that is sharp, or has little loss, is the plasmon at 7.12 eV. By axis, the lowest plasmons are: 7.86 eV (a zero at 0.52 eV is too damped) along a, none under 8 eV (a zero at 0.38 eV is too damped) along b and 7.12 eV (a zero at 1.13 eV is too damped) along c.", "Up to 8 eV, the mean ε₂ of the transitions between bands has a local peak of 5.8 at 5.2 eV. For light polarised along c, the ε₂ of the transitions between bands is already over 1 at 0.3 eV, the lowest energy that is looked at, so no onset is given. A clear window, in which it stays under 1 just above the plasmon, is looked for only where the plasmon lies under 5 eV.", "Between 0.5 and 5 eV, a small sphere of it in water absorbs with its most prominent peak at 3.60 eV, where its cross-section for each volume is 53 μm² per μm³ and ε is −1.0 + 4.9i for the polarisation that absorbs most. The sphere's plasmon needs ε₁ near −3.5 and a small ε₂.", "From 2.99 eV to 3.78 eV, ε₁ is negative for one polarisation and positive for another, and that is the widest of several such stretches. But to count as hyperbolic it has to be larger in size than ε₂ in both, and no such range is 0.05 eV wide. Within that stretch it comes nearest at 3.35 eV, where ε is 1.4 + 4.3i along a, −0.83 + 5.7i along b and −1.8 + 5.8i along c."]}, "run_times": {"this_property": ["r²SCAN single point with independent-particle optics (14 atoms, 200 k-points, 100-point k-mesh for the optics, 238 bands, k·p interpolation between the k-points): 76 s on 16 vCPUs (Intel Xeon)."]}}